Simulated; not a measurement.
{"property": "formation energy and charge levels of a defect in a 2D semiconductor or insulator", "host": "monolayer WSe₂ (2H) under 4% biaxial tension", "formula": "WSe2", "defect": "an adatom of Bi", "symbol": "Bi_ad", "series": ["Adatoms on monolayer WSe₂ under 4% biaxial tension, with what is put in changing", "Bi_ad in monolayer WSe₂, with the biaxial strain changing"], "method": "Plane-wave PAW DFT in our DFT code, on a free-standing monolayer that repeats only in its plane, with no symmetry and no vibrations. r²SCAN+rVV10 made 92 rough relaxations in a cell of 48 sites at one k-point, from different sites, remade bonds, random moves and net spins, and from the lowest neutral shapes among 120 relaxations in a learned potential. The search had no starts from the learned potential PET-MAD. In 3,051 other cases its starts gave a neutral form over 0.1 eV (4% of a typical gap) below the other first starts' in 1.0%, and such a form of another defect in 2.4%. That test covered only neutral states. r²SCAN+rVV10 relaxed the lowest few at each charge in the main cell of 108 sites at Γ, and HSE06, which has no dispersion here, relaxed the lowest few of those, and each charge's shape at the next. r²SCAN+rVV10 also tried HSE06's lowest. rev-vdW-DF2 relaxed only r²SCAN+rVV10's lowest, or failing that HSE06's. Each of these three functionals has its own lattice, which is strained and held. Forces were brought under 0.025 eV/Å. The charges from −2 to +2 were tried. The screened hybrid is a single point on HSE06's structure. It is r²SCAN with a share of exact exchange that follows the sheet's calculated screening, from 6% at short range to 100% at long range. Spin–orbit coupling is only in the values that name it, which are single points with any moment along the normal. Each listed charge's lowest state in the main cell was tested by our DFT code's search for lower electronic states. A charged cell is corrected to a lone defect by our own form of the dielectric-slab correction (after Komsa and others, Phys. Rev. X 4, 031044), with r²SCAN+rVV10's static polarisabilities and the far atoms' potentials.", "lab_check_and_known_error": "This kind missed its lab check for levels, sites and ionisation energies, and passed it for the type of doping. The levels were measured by tunnelling in Mo and W dichalcogenides on substrates, while these sheets are free, and are themselves uncertain by 0.1 to 0.35 eV. With spin–orbit shifts added, HSE06's one-electron levels missed 21 measured depths by 0.30 eV on average (14% of the gap, against a mark of 10%), mostly by being shallower, and ordered 87% of clearly different pairs rightly. Its charge transition levels missed 12 by 0.29 eV (15%), the screened hybrid's by 0.27 (14%), and both ordered only 55% rightly. HSE06 had the measured type of doping in 24 of 26 cases, and the site, shape or spin in 10 of 14, some of them measured on thicker crystals, and two hosts' ionisation energies missed by 3% on average. Before doubtful measurements were set aside those were 25 of 29, 10 of 15 and, for three hosts, 6%. No formation energy was checked against a measurement. In r²SCAN+rVV10, and mostly in Mo and W dichalcogenides, a cell about twice as large moved formation energies and levels by 0.02 eV on average (under 1% of the mean energy or gap), though a shallow carrier's can move by 0.2. In that functional VASP repeated 49 formation energies to 0.02 eV on average (0.7% of their mean size), and 99 levels to under 0.01 eV (0.3% of the gap). In 59 cases from across this kind, a search with three times the starts found an HSE06 state that was over 0.1 eV lower (4% of a typical gap) at 10 of 195 charges, by up to 0.85 eV, though at none in a Mo or W dichalcogenide.", "definitions": "A defect counts as named while its guests stay near their sites and no other atom leaves its own by most of a bond. Other defects of the same atoms, such as swaps, weren't searched in full. Charge transition levels are thermodynamic, between the lowest shapes and spins found at each charge, and include the weakly screened energy of charging a sheet in vacuum. Of the band gaps, only the screened hybrid's and G₀W₀'s have that energy too, so a level just beyond another method's edge (a negative depth) can be inside a free sheet's gap. The screened hybrid's depths can be a few tenths of an eV too large, as its gap is mostly wider than G₀W₀'s and lacks spin–orbit coupling. A substrate or a dielectric would narrow the gap, and make donors and acceptors shallower. A carrier spreads over the cell if its mean weight on the outer half of the atoms is over 60% of that on all. A charge that is only such a carrier isn't counted, and a method that doesn't hold a charge has no value for its levels. A defect that is positive at mid-gap acts as a donor, and one that is negative as an acceptor, while a neutral one may still be a deep trap. There two charges are given where a level lies within 0.1 eV, and a neutral defect's spread carrier counts as given up. The screening length is 2π times the in-plane polarisability. One-electron levels are Kohn–Sham eigenvalues above that method's valence band, aligned by the far atoms with no charge correction. They're among the ten bands on either side of the last filled one, less those that spread over the cell. Without spin or spin–orbit coupling each holds two electrons. HSE06's solid reservoirs have r²SCAN+rVV10's cells, which are scaled to its own minimum unless they hold layers, chains or molecules. In a limit that is rich in one of the host's elements, the monolayer sets the other's, and no further compound is considered. A method in which the monolayer is unstable against its elements has no such limits. Heights count from the bent sheet, and nearest atoms are in Å from the defect's middle, with z along the normal. Moments are Hirshfeld's. A small v is a vacancy.", "notes": ["Bi_ad(+1) ended with other moments in r²SCAN+rVV10 with spin–orbit coupling than it started with.", "Bi_ad(0) has its shortest bond at 3.67 Å in r²SCAN+rVV10, which has dispersion, against HSE06's 3.95.", "At the charge +2, HSE06 didn't hold a further hole at the defect.", "At the charge -1, r²SCAN+rVV10 didn't hold a further electron at the defect.", "At the charge -2, r²SCAN+rVV10 didn't hold a further electron at the defect."], "host_values": {"lattice_constants_Å": {"HSE06": [3.419], "r²SCAN+rVV10": [3.431], "rev-vdW-DF2": [3.437]}, "bonds_in_HSE06_Å": {"W–Se": [2.55]}, "band_gap_eV": {"HSE06": 1.49, "screened hybrid": 1.95, "r²SCAN+rVV10": 1.12, "rev-vdW-DF2": 1.09, "r²SCAN+rVV10 with spin–orbit coupling": 0.96}, "valence_band_from_the_vacuum_eV": {"HSE06": -5.59, "screened hybrid": -5.85, "r²SCAN+rVV10": -5.4, "rev-vdW-DF2": -5.42, "r²SCAN+rVV10 with spin–orbit coupling": -5.26}, "static_screening_length_in_r²SCAN+rVV10_Å": 47.7, "formation_energy_eV_per_formula_unit": {"HSE06": -1.8, "r²SCAN+rVV10": -1.48, "rev-vdW-DF2": -1.35}}, "formation_energy_when_neutral_eV": {"from solid Bi (R-3m)": {"HSE06": 2.24, "r²SCAN+rVV10": 2.25, "rev-vdW-DF2": 2.43}}, "energy_released_as_the_free_neutral_atom_joins_the_sheet_eV": {"HSE06": 0.06, "r²SCAN+rVV10": 0.3, "rev-vdW-DF2": 0.35}, "charge_with_the_Fermi_level_at_mid_gap": {"HSE06": "0", "screened hybrid": "0", "r²SCAN+rVV10": "0", "rev-vdW-DF2": "0"}, "charges_stable_within_the_gap": {"HSE06": [1, 0], "screened hybrid": [1, 0]}, "charge_transition_levels": [{"transition": "(+1/0)", "from_the_vacuum_eV": {"HSE06": -5.26, "screened hybrid": -5.31, "r²SCAN+rVV10": -5.25, "rev-vdW-DF2": -5.23, "r²SCAN+rVV10 with spin–orbit coupling": -5.23}, "above_the_valence_band_eV": {"HSE06": 0.33, "screened hybrid": 0.54, "r²SCAN+rVV10": 0.15, "rev-vdW-DF2": 0.19, "r²SCAN+rVV10 with spin–orbit coupling": 0.03}, "below_the_conduction_band_eV": {"HSE06": 1.16, "screened hybrid": 1.42, "r²SCAN+rVV10": 0.97, "rev-vdW-DF2": 0.9, "r²SCAN+rVV10 with spin–orbit coupling": 0.93}}], "agreement_of_the_methods": "HSE06, r²SCAN+rVV10 and rev-vdW-DF2 agree on the sign of the formation energy from the elements, and span 0.19 eV, or 8% of the largest. HSE06, screened hybrid, r²SCAN+rVV10 and rev-vdW-DF2 agree on its charge at mid-gap. From the vacuum, the 4 functionals' (+1/0) levels span 0.08 eV, or 5% of HSE06's gap.", "states": [{"charge": 1, "method": "HSE06", "net_spin_μB": 2, "structure": "One Bi lies 2.62 Å beyond the sheet's outer plane of atoms, in line with a site of Se along the normal, with 1 Se at 2.71 Å.", "largest_moments_μB": ["Bi 1.81"], "Bader_charges_e": ["Bi +0.56"], "one_electron_levels_in_the_gap_eV": {"HSE06": ["1.39: up, empty, 46% on Bi, 28% on Se, 26% on W", "1.07 (×2): down, empty, 75% on Bi, 14% on Se, 10% on W"], "r²SCAN+rVV10 with spin–orbit coupling": ["0.22 (×2): empty"]}, "charge_correction_eV": 0.86, "nearest_atoms": ["Bi 0.00 0.00 4.24", "Se 0.01 -0.01 1.53", "Se -1.71 2.97 1.63", "Se -3.44 -0.01 1.63", "Se 1.73 2.97 1.63", "Se -1.71 -2.99 1.63", "Se 3.45 -0.01 1.63", "Se 1.73 -2.99 1.63"]}, {"charge": 0, "method": "HSE06", "net_spin_μB": 3, "structure": "One Bi lies 3.42 Å beyond the sheet's outer plane of atoms, in a hollow, with 3 Se at 3.95 Å. No covalent bond's length joins the Bi to the sheet.", "largest_moments_μB": ["Bi 2.77"], "Bader_charges_e": ["Bi +0.05"], "one_electron_levels_in_the_gap_eV": {"HSE06": ["0.14: up, filled, 45% on Bi, 32% on W, 23% on Se"], "r²SCAN+rVV10 with spin–orbit coupling": ["0.58: filled"]}, "nearest_atoms": ["Bi 0.00 0.00 5.04", "Se 1.71 0.98 1.62", "Se -1.71 0.98 1.62", "Se 0.00 -1.98 1.62", "Se 0.00 3.95 1.62", "Se 3.42 -1.98 1.62", "Se -3.42 -1.98 1.62"], "next_states_found": [{"higher_by_eV": {"HSE06": 0.38}, "net_spin_μB": 1, "structure": "One Bi lies 2.61 Å beyond the sheet's outer plane of atoms, in line with a site of Se along the normal, with 1 Se at 2.66 Å."}]}], "lowest_neutral_shapes_of_the_search": [{"method": "r²SCAN+rVV10, roughly, in the small cell", "above_the_lowest_eV": 0.0, "net_spin_μB": 3, "structure": "One Bi lies 3.09 Å beyond the sheet's outer plane of atoms, in a hollow, with 3 Se at 3.67 (×2) and 3.68 Å. No covalent bond's length joins the Bi to the sheet."}, {"method": "r²SCAN+rVV10, roughly, in the small cell", "above_the_lowest_eV": 0.34, "net_spin_μB": 1, "structure": "One Bi lies 2.58 Å beyond the sheet's outer plane of atoms, in line with a site of Se along the normal, with 1 Se at 2.64 Å."}, {"method": "r²SCAN+rVV10, roughly, in the small cell", "above_the_lowest_eV": 0.46, "net_spin_μB": 1, "structure": "One Bi lies 2.82 Å beyond the sheet's outer plane of atoms, in a hollow, with 3 Se at 3.41 and 3.46 (×2) Å."}], "run_times": ["r²SCAN+rVV10 single point in our DFT code (48 atoms): 34 s on 4 vCPUs (Intel Xeon).", "r²SCAN+rVV10 rough relaxations of the search, up to eight in turn, in our DFT code, 19 runs (49 atoms): 85 to 10,244 s each on 4 vCPUs (AMD EPYC 9755).", "relaxations with a learned potential, and not DFT (49 atoms): 3 s on one shared H100.", "r²SCAN+rVV10 single point in our DFT code, 4 runs (108 to 109 atoms): 76 to 278 s each on 16 vCPUs (AMD EPYC 9755, Intel Xeon, Intel Xeon 6975P-C).", "r²SCAN+rVV10 relaxation in our DFT code, 9 runs (109 atoms): 226 to 7,567 s each on 16 vCPUs (AMD EPYC 9755, Intel Xeon Platinum 8488C).", "HSE06 single point in our DFT code (108 atoms): 291 s on 16 vCPUs (AMD EPYC 9755).", "HSE06 relaxation in our DFT code, 6 runs (109 atoms): 16 to 39 s each on one H100.", "HSE06 search for a lower electronic state in our DFT code, 2 runs (109 atoms): 36 to 37 s each on one H100.", "r²SCAN+rVV10 search for a lower electronic state in our DFT code, 2 runs (109 atoms): 462 to 509 s each on 16 vCPUs (AMD EPYC 9755).", "screened hybrid single point in our DFT code (108 atoms): 25 s on one H100.", "screened hybrid single point with a search for a lower electronic state in our DFT code, 2 runs (109 atoms): 100 to 116 s each on one H100.", "rev-vdW-DF2 single point in our DFT code (108 atoms): 64 s on 16 vCPUs (Intel Xeon).", "rev-vdW-DF2 relaxation with a search for a lower electronic state in our DFT code, 2 runs (109 atoms): 336 to 431 s each on 16 vCPUs (AMD EPYC 9755).", "r²SCAN+rVV10 spin–orbit single point in our DFT code (108 atoms): 15 s on one H100.", "r²SCAN+rVV10 spin–orbit single point with a search for a lower electronic state in our DFT code, 2 runs (109 atoms): 35 to 112 s each on one H100."]}